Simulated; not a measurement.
{"formula": "Pt9Si2Sb", "space_group": "P4/mmm", "property": "relaxed structure and formation energy", "method": {"name": "r²SCAN", "program": "our DFT code", "known_error": "On alloys and other crystals with few anions or none in our tests, it missed measured formation enthalpies by 0.05 eV per atom and volumes by 1.5% on average. Its competing phases and elements may have used any of our builds. Put on one zero, their energies agreed within 0.13 meV per atom in nine of ten, but about one magnetic run in fifty ended in another state."}, "notes": ["A learned potential took the relaxation's first steps, and DFT finished it. No distortion of lower symmetry was looked for, except any that an order of spins or orbitals brings, so the crystal may be unstable against one.", "The values with spin–orbit coupling rest on a further run, with no atom moved. All the others leave it out. In our tests on six compounds, our DFT code and VASP differed by 0.01 eV per atom on average in the coupling's effect on the formation energy.", "The hull is built from a list of measured and predicted phases of these elements, in the same method. Most of those were relaxed by a learned potential and then loosely by DFT, which in a few left the potential's cell as it was.", "In our tests the cohesive energies of 22 transition metals missed by 0.4 eV per atom on average, and a compound carries its elements' errors in proportion.", "The states at the Fermi level are averaged over about 0.1 eV.", "A label such as Pt1 counts that element's sites, in the structure's order.", "The formation energy is relative to fcc Pt, diamond Si and rhombohedral Sb.", "Our list of phases has no other structure of this formula, so none was compared."], "structure": {"cell": {"a": 3.953, "c": 11.758}, "sites": [["Pt", "1a", 0, 0, 0], ["Pt", "2e", 0, 0.5, 0.5], ["Pt", "2g", 0, 0, 0.3392], ["Pt", "4i", 0, 0.5, 0.18], ["Si", "2h", 0.5, 0.5, 0.3393], ["Sb", "1c", 0.5, 0.5, 0]], "relaxed_in": "r²SCAN", "before_relaxation": {"source": "a guess, made by putting other elements into a known structure and scaling its cell", "space_group": "P4/mmm", "cell": {"a": 3.931, "c": 11.673}, "sites": [["Pt", "1a", 0, 0, 0], ["Pt", "2e", 0, 0.5, 0.5], ["Pt", "2g", 0, 0, 0.3402], ["Pt", "4i", 0, 0.5, 0.1822], ["Si", "2h", 0.5, 0.5, 0.3411], ["Sb", "1c", 0.5, 0.5, 0]]}}, "values": {"formation_energy_eV_per_atom": -0.229, "energy_above_hull_meV_per_atom": 262, "cohesive_energy_eV_per_atom": 5.48, "band_gap_eV": 0.0, "states_at_fermi_level_per_eV_per_atom": 0.49, "unenhanced_sommerfeld_coefficient_mJ_per_K2_per_mol_of_atoms": 1.16, "density_g_per_cm3": 17.48, "volume_Å3_per_atom": 15.31, "magnetic_order": "none", "formation_energy_with_spin_orbit_eV_per_atom": -0.202, "band_gap_with_spin_orbit_eV": 0.0, "states_at_fermi_level_with_spin_orbit_per_eV_per_atom": 0.41, "dimensions_of_bonding": 3, "is_polar": false, "nearest_neighbours_Å": {"Pt–Pt": 2.72, "Pt–Si": 2.72, "Pt–Sb": 2.8}, "neighbours": {"Pt1": "4 Sb at 2.80 Å and 8 Pt at 2.90 Å [cuboctahedron]", "Pt2": "4 Si at 2.73 Å and 8 Pt (4 at 2.74 and 4 at 2.80 Å) [cuboctahedron]", "Pt3": "8 Pt (4 at 2.72 and 4 at 2.74 Å) and 4 Si at 2.80 Å [cuboctahedron]", "Pt4": "8 Pt (2 at 2.72, 4 at 2.80 and 2 at 2.90 Å), 2 Si at 2.72 Å and 2 Sb at 2.90 Å [cuboctahedron]", "Si": "12 Pt (4 at 2.72, 4 at 2.73 and 4 at 2.80 Å) [cuboctahedron]", "Sb": "12 Pt (4 at 2.80 and 8 at 2.90 Å) [cuboctahedron]"}, "shortest_distances_of_other_pairs_Å": {"Si–Si": 3.78, "Sb–Sb": 3.95, "Si–Sb": 3.99}, "lowest_mixture_of_other_formulas": [{"formula": "Pt5Si2", "space_group": "I4/m", "share_of_atoms": 0.583, "formation_energy_eV_per_atom": -0.69, "structure_is_from": "our own calculations"}, {"formula": "Pt5Sb2", "space_group": "Cmcm", "share_of_atoms": 0.292, "formation_energy_eV_per_atom": -0.302, "structure_is_by_analogy": true}, {"formula": "Pt", "share_of_atoms": 0.125}], "energy_above_that_mixture_meV_per_atom": 262}, "notes_on_the_results": {"notes": ["No lower state came from starting with parallel spins."]}, "run_times": {"relaxation_and_ground_state": ["The learned potential PET-MAD, first guess at the structure, which DFT may not use (12 atoms): 12 s on 4 vCPUs (AMD EPYC).", "Our DFT code, r²SCAN single point, 5 runs (12 atoms): from 11 s (243 k-points, light settings) to 24 s (486 k-points) on 4 vCPUs, summing to 84 s.", "Our DFT code, r²SCAN relaxation (12 atoms, 196 k-points, 5 steps): 9 s on 16 vCPUs (AMD EPYC).", "Our DFT code, r²SCAN single point with band energies (12 atoms, 256 k-points, bands at 126 k-points): 11 s on 16 vCPUs (AMD EPYC).", "Our DFT code, r²SCAN single point with density of states (12 atoms, 128 k-points, 1,024-point k-mesh for the density of states): 12 s on 16 vCPUs (AMD EPYC).", "Our DFT code, r²SCAN+SOC single point with density of states (12 atoms, 128 k-points, 1,024-point k-mesh for the density of states): 38 s on 16 vCPUs (AMD EPYC).", "Together these used 25 vCPU-minutes."]}}